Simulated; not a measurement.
{"step": "Al(CH3CH(CH2)CH3)2(dmap)* → Al(CH3CH(CH2)CH3)(dmap)* + CH3CH(CH2)CH3*", "abbreviations": {"CH3CH(CH2)CH3": "isobutyl, C4H9", "dmap": "1-dimethylamino-2-propoxide, C5H12NO"}, "face": "NiAl(100)", "about": "Part of a network of reactions for the thermal atomic layer deposition of NiAl on itself. The slab was cut from the crystal at rev-vdW-DF2's lattice (a = 2.881 Å), and is 8.6 Å thick, with its lowest 57% of atoms held and Al outermost. In rev-vdW-DF2 its surface energy is 26% above that of the lowest face that was tried, (110), at chemical potentials midway between those of the film's equilibria with its two neighbouring solids. In rev-vdW-DF2's tests of this slab with Cl, CO and an adatom, a finer k-mesh than the energies' moved an energy of adsorption by up to 0.02 eV (1.4%), a wider cell (where the site was the same) by 0.007 eV (0.4%), and more held layers by 0.03 eV (1.9%), where the percentages are of those energies' mean size.", "method": "Plane-wave PAW DFT in our DFT code. rev-vdW-DF2 made the structures and vibrations, from starts that learned potentials proposed, and r²SCAN+rVV10, optB88-vdW and RPBE are single points on those structures. optB88-vdW is close kin to rev-vdW-DF2, so their agreement shows little, and RPBE has no dispersion, so it binds large fragments too weakly. A star marks what is adsorbed. Each fragment is alone in its cell on a clean face, where a film that grows is crowded and rough. Energies are electronic, with no zero-point energy unless they say so. The slab is Al72Ni54, with its lowest 72 atoms held, in a cell of 1.49 nm² by 27.5 Å, with a dipole correction. Its k-mesh is 2×2 shifted for structures and 3×3 shifted for energies, which are extrapolated from a Gaussian smearing of 0.2 eV. Each energy had a search for lower electronic states. rev-vdW-DF2's also tested for a magnet, and the other methods have spin only where it found one. Wavenumbers are with the slab held still, so by the reduced mass the stretch of a bond to one of its atoms is too low, by up to about half where that atom is much the lighter. Reactants and products are each at their lowest found, and apart, from runs that aren't among those timed here. Free molecules and solids were relaxed in rev-vdW-DF2 too, in cells and meshes of their own, and each method has one cutoff for them and the slab. Atoms count as bonded within 1.22 times the sum of their covalent radii plus 0.1 Å, and hollows of different stacking aren't told apart.", "search": "The learned potential PET-MAD began 18 scans and 40 guesses with the bonds half made, and refined the lowest, which it also tried at 24 other places. Another learned potential climbed from 32 copies of the lowest tops. DFT tried 4 of the lowest paths, and a lower one may exist. Moves between sites and conformers are taken to be faster than the step. One calculator jumped between all these structures, which is the likely cause of any warning on its trajectory's energy.", "known_errors": ["Against 15 barriers of small molecules on Ru, Rh, Ir and NiAl, derived from measurements (three are those of functionals that match molecular beams, one of them RPBE), the mean absolute error was 0.41 eV (46% of the mean size) in rev-vdW-DF2, 0.50 (55%) in r²SCAN+rVV10, 0.35 (39%) in optB88-vdW and 0.16 (18%) in RPBE. On average rev-vdW-DF2 put the 7 from the gas 0.56 eV (77%) too low, the 5 splittings on the surface 0.29 eV (31%) too low and the 3 recombinations 0.28 eV (22%) too high. In rev-vdW-DF2, 29 differences between them of over 0.2 eV (0.87 on average) were 58% off, and 86% had the right sign. So rev-vdW-DF2 missed our pass mark (0.2 eV and 25%, with differences under 50% off and 85% right in sign). RPBE met it. Trends between faces are barely tested. No measured case had a halogen, a precursor or a large ligand, or was on Mo or a silicide.", "In all 26 whole reactions that were checked against tabulated enthalpies (of metal halides, carbonyls and RuO₄), all four methods put the way from the gaseous precursor to the film too far uphill, by a mean 1.6 to 1.9 eV a molecule (47% to 57% of the mean size). Their spread doesn't show this error, and how it's shared among the steps is unknown.", "A random 162 steps were searched again on PET-MAD alone, about three times as hard and from another seed. In rev-vdW-DF2 its top was over 0.1 eV lower (about 14% of a typical barrier) in 24, and that much higher in 11. Only 10 of the lower ones were converged saddles that lead to the products, and those were at most 0.5 eV lower.", "As a test of the program alone, VASP made r²SCAN+rVV10 single points on the same structures for 1099 steps of smaller fragments without spin. Its barriers differed from our DFT code's by a mean 0.004 eV (0.6% of their mean size), and by at most 0.03."], "outcome": "The top is a saddle that was converged on DFT's forces, with a negative curvature along its mode. DFT relaxations from its two sides gave the structures before and after it. Those could stop at 0.05 eV/Å, so either may be a shelf and no true minimum.", "top_above_the_reactants_eV": {"rev-vdW-DF2": 0.41, "r²SCAN+rVV10": 0.42, "optB88-vdW": 0.46, "RPBE": 0.36, "range": "0.10 eV, 24% of their mean size (0.05 eV without RPBE)"}, "top_above_the_free_molecule_eV": {"rev-vdW-DF2": -2.2, "r²SCAN+rVV10": -2.35, "optB88-vdW": -2.36, "RPBE": 0.02, "range": "2.38 eV, 137% of their mean size (0.16 eV without RPBE)", "signs": "too near zero to tell"}, "reaction_energy_eV": {"rev-vdW-DF2": -0.62, "r²SCAN+rVV10": -0.66, "optB88-vdW": -0.52, "RPBE": -0.99, "range": "0.47 eV, 67% of their mean size (0.14 eV without RPBE)", "signs": "agree"}, "rates": {"about": "By transition-state theory, at kT/h over the highest in free energy of the top and the two sides, with no tunnelling, diffusion or count of equivalent paths. Where two fragments meet, a constant is per site, and is to be multiplied by both coverages. The adsorbate's atoms vibrate harmonically on a rigid slab, with imaginary modes and those under 50 cm⁻¹ raised to that, which understates the entropy of what is loosely bound.", "°C": [200, 300, 400], "forward": {"rev-vdW-DF2_zero_point_change_to_the_top_eV": 0.01, "rev-vdW-DF2_prefactor_over_the_top_at_300_°C_per_s": "2.5e+12", "log10_rate_constant_per_s": {"rev-vdW-DF2": [7.9, 8.7, 9.3], "r²SCAN+rVV10": [7.8, 8.6, 9.2], "optB88-vdW": [7.3, 8.2, 8.8], "RPBE": [8.4, 9.1, 9.6], "range": [1.1, 0.9, 0.8], "range_without_RPBE": [0.6, 0.5, 0.5]}}, "backward": {"rev-vdW-DF2_zero_point_change_to_the_top_eV": 0.02, "rev-vdW-DF2_prefactor_over_the_top_at_300_°C_per_s": "2.7e+11", "log10_rate_constant_per_s": {"rev-vdW-DF2": [0.3, 2.3, 3.6], "r²SCAN+rVV10": [-0.2, 1.8, 3.2], "optB88-vdW": [0.8, 2.7, 4.0], "RPBE": [-3.1, -0.6, 1.2], "range": [3.9, 3.3, 2.8], "range_without_RPBE": [1.0, 0.9, 0.8]}}, "from_the_gas": {"about": "Of an ideal gas that is trapped at every collision, and then either leaves or takes this step, on 15 sites a nm².", "collisions_per_site_and_s_at_10_Pa": [5200.0, 4700.0, 4300.0], "log10_chance_per_collision": {"rev-vdW-DF2": [0.0, 0.0, 0.0], "r²SCAN+rVV10": [0.0, 0.0, 0.0], "optB88-vdW": [0.0, 0.0, 0.0], "RPBE": [-8.0, -7.9, -7.7], "range": [8.0, 7.9, 7.7], "range_without_RPBE": [0.0, 0.0, 0.0]}}}, "in_rev-vdW-DF2": {"apart": {"Al(CH3CH(CH2)CH3)2(dmap)*": "Al to 2 Al; O to 1 Al; N to 1 Al", "Al(CH3CH(CH2)CH3)(dmap)*": "Al to 4 Al; O to 1 Al; N to 1 Al", "CH3CH(CH2)CH3*": "C to 1 Al"}, "along_the_path": {"before": {"eV_against_the_top_on_the_structures_mesh": -0.03, "parting_Al1–C15_Å": 2.15, "bonded": "Al to 3 Al; C to 1 Al; O to 1 Al; N to 1 Al"}, "top": {"eV_against_the_top_on_the_structures_mesh": 0.0, "parting_Al1–C15_Å": 2.42, "bonded": "Al to 3 Al; C to 1 Al; O to 1 Al; N to 1 Al"}, "after": {"eV_against_the_top_on_the_structures_mesh": -0.73, "parting_Al1–C15_Å": 4.61, "bonded": "Al to 4 Al; C to 1 Al; O to 1 Al; N to 1 Al"}}, "at_the_top": {"bonds_to_the_slab_Å": {"Al1–Al(s)": [2.5, 3.04, 3.08], "C15–Al(s)": [2.17], "O34–Al(s)": [1.93], "N38–Al(s)": [2.23]}, "own_bonds_Å": {"Al1–C2": 1.99, "C2–C5": 1.54, "C5–C7": 1.53, "C5–C11": 1.53, "Al1–C15": 2.42, "C15–C18": 1.55, "C18–C20": 1.53, "C18–C24": 1.53, "C28–C32": 1.52, "Al1–O34": 1.91, "C32–O34": 1.46, "C32–C35": 1.54, "C35–N38": 1.5, "N38–C39": 1.49, "N38–C43": 1.49}, "bader_charge_e": "not given, as its basins were doubtful", "work_function_eV": {"clean": 4.24, "with_it": 3.2}, "largest_move_of_a_slab_atom_Å": 0.25, "wavenumbers_cm-1": "95i 41 55 62 67 74 81 89 96 112 126 133 147 150 161 174 199 199 216 220 242 247 252 267 280 286 292 298 327 330 349 354 381 395 398 414 422 449 474 491 497 523 561 618 653 795 800 812 833 884 892 896 897 920 925 936 941 961 971 993 997 1023 1043 1048 1077 1085 1113 1129 1142 1144 1152 1154 1165 1179 1189 1205 1259 1276 1283 1304 1310 1313 1335 1341 1342 1352 1359 1362 1363 1370 1384 1388 1395 1417 1417 1424 1425 1427 1429 1433 1434 1440 1443 1444 1446 1448 1450 1453 2785 2806 2834 2843 2874 2885 2903 2904 2904 2907 2914 2915 2921 2928 2942 2949 2963 2974 2977 2981 2983 2984 2987 2989 2990 3010 3011 3012 3017 3022", "structure_Å": "Al1 0.00 0.00 2.23; C2 -0.89 0.27 3.99; H3 -0.83 1.37 4.14; H4 -0.38 -0.18 4.86; C5 -2.38 -0.12 3.99; H6 -2.84 0.25 3.05; C7 -2.60 -1.63 4.03; H8 -2.15 -2.07 4.93; H9 -3.67 -1.88 4.02; H10 -2.15 -2.14 3.15; C11 -3.12 0.55 5.16; H12 -4.19 0.27 5.17; H13 -3.05 1.65 5.09; H14 -2.68 0.24 6.12; C15 0.93 -2.23 2.37; H16 -0.12 -2.30 2.72; H17 1.12 -3.30 2.12; C18 1.86 -1.93 3.58; H19 1.86 -0.84 3.80; C20 3.30 -2.35 3.32; H21 3.36 -3.44 3.16; H22 3.95 -2.09 4.18; H23 3.72 -1.88 2.42; C24 1.33 -2.64 4.83; H25 1.96 -2.42 5.71; H26 0.30 -2.34 5.06; H27 1.34 -3.73 4.67; C28 1.70 2.58 3.98; H29 2.44 3.21 4.50; H30 1.44 1.74 4.65; H31 0.80 3.18 3.80; C32 2.28 2.09 2.67; H33 2.54 2.98 2.05; O34 1.28 1.37 1.89; C35 3.55 1.23 2.85; H36 3.43 0.28 2.30; H37 3.68 0.98 3.92; N38 4.85 1.83 2.38; C39 5.93 0.93 2.90; H40 5.88 0.90 4.00; H41 5.79 -0.08 2.49; H42 6.91 1.32 2.59; C43 5.06 3.16 3.01; H44 6.06 3.53 2.74; H45 4.99 3.07 4.11; H46 4.33 3.89 2.64; Al(s) -1.04 -0.14 -0.04; Al(s) 1.07 -2.06 0.21; Al(s) 1.08 1.79 0.02; Al(s) 5.06 1.91 0.16"}}, "notes": ["Whatever has over nine atoms other than H is in a wider cell than the rest. Each energy is taken against its own cell's clean slab.", "No barrier was sought between the gas and its adsorbed state."], "run_times": ["a search for a fragment's poses with the learned potential PET-MAD (172 atoms): 3,045 s on 16 vCPUs (Intel Xeon).", "a search for a step's saddles with the learned potential PET-MAD (172 atoms): 4,563 s on 16 vCPUs (Intel Xeon).", "rev-vdW-DF2 search for a saddle and its ends in our DFT code, with the learned potential PET-MAD choosing the steps, 2 runs (172 atoms): 754 to 1,727 s each on 16 vCPUs (AMD EPYC, Intel Xeon).", "rev-vdW-DF2 relaxation of a slab in our DFT code (126 atoms): 69 s on 16 vCPUs (Intel Xeon).", "rev-vdW-DF2 single point on a slab in our DFT code, with a search for lower electronic states, 3 runs (126 to 172 atoms): 41 to 821 s each on 16 vCPUs (AMD EPYC).", "r²SCAN+rVV10 single point on a slab in our DFT code, with a search for lower electronic states, 2 runs (126 to 172 atoms): 311 to 1,050 s each on 16 vCPUs (Intel Xeon).", "optB88-vdW single point on a slab in our DFT code, with a search for lower electronic states, 2 runs (126 to 172 atoms): 148 to 259 s each on 16 vCPUs (AMD EPYC, Intel Xeon).", "RPBE single point on a slab in our DFT code, with a search for lower electronic states, 2 runs (126 to 172 atoms): 148 to 196 s each on 16 vCPUs (Intel Xeon).", "searches for saddles and their ends with a learned potential, and not DFT (172 atoms): 21 s on one shared H100.", "rev-vdW-DF2 force constants of an adsorbate by finite differences in our DFT code, 8 runs (172 atoms): 894 to 3,751 s each on 16 vCPUs (AMD EPYC, Intel Xeon)."]}